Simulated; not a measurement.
{"formula": "Zr2Nb4Al3C3", "space_group": "C2/c", "property": "electric field gradients and quadrupole couplings", "method": {"name": "r²SCAN", "program": "dft", "known_error": "In our tests on 74 crystals, 83 quadrupole couplings of various elements lay typically 10% from the measured ones, and within 25% four times in five, though small ones can be far off."}, "notes": ["The gradients are for atoms at rest. Vzz is the tensor's principal value of largest size. A coupling is the size of eQVzz/h, for the isotope's tabulated quadrupole moment Q (Stone, IAEA, INDC(NDS)-0833, 2021). A site's number counts its element's sites in the structure's order."], "caution": "Some of these results are doubtful; see the notes after them.", "values": {"sites": {"Zr": {"Vzz_1e21_V_per_m2": 4.56, "asymmetry": 0.25, "isotope": "91Zr", "quadrupole_coupling_size_MHz": 19.4, "highest_NQR_line_MHz": 5.75}, "Nb1": {"Vzz_1e21_V_per_m2": 2.46, "asymmetry": 0.49, "isotope": "93Nb", "quadrupole_coupling_size_MHz": 19.1, "highest_NQR_line_MHz": 3.11}, "Nb2": {"Vzz_1e21_V_per_m2": 2.44, "asymmetry": 0.51, "isotope": "93Nb", "quadrupole_coupling_size_MHz": 18.9, "highest_NQR_line_MHz": 3.08}, "Al1": {"Vzz_1e21_V_per_m2": -3.52, "asymmetry": 0.57, "Vzz_axis": "at 88° to its shortest bond (to Al)", "isotope": "27Al", "quadrupole_coupling_size_MHz": 12.5, "highest_NQR_line_MHz": 3.54}, "Al2": {"Vzz_1e21_V_per_m2": -3.62, "asymmetry": 0.6, "Vzz_axis": "at 89° to its shortest bond (to Al)", "isotope": "27Al", "quadrupole_coupling_size_MHz": 12.8, "highest_NQR_line_MHz": 3.62}, "C1": {"Vzz_1e21_V_per_m2": 0.84, "asymmetry": 0.2}, "C2": {"Vzz_1e21_V_per_m2": -0.52, "asymmetry": 0.8}}}, "structure": {"cell": {"a": 9.523, "b": 5.49, "c": 14.406, "beta": 102.99}, "sites": [["Zr", "8f", 0.0453, 0.0814, 0.895], ["Nb", "8f", 0.1111, 0.4102, 0.0825], ["Nb", "8f", 0.225, 0.4195, 0.4175], ["Al", "4e", 0, 0.4511, 0.25], ["Al", "8f", 0.2323, 0.147, 0.2511], ["C", "4c", 0.25, 0.25, 0], ["C", "8f", 0.0834, 0.2499, 0.5001]], "relaxed_in": "r²SCAN", "starting_structure": "a calculated one from the Open Quantum Materials Database"}, "ground_state": {"method": "r²SCAN", "program": "dft", "energy_above_hull_meV_per_atom": 0, "magnetic_order": "none"}, "notes_on_the_results": {"notes": ["By Löwdin's projections, Al1's p orbital along the axis of Vzz holds 0.99 electrons, and the two across it 0.72 each on average; Al2's p orbital along the axis of Vzz holds 1.00 electrons, and the two across it 0.72 each on average. These counts move charge from anions to cations, so they compare only between sites with like neighbours, and to about 0.03 electron. In our tests such counts followed large changes of a gradient, but not always those of about 10%.", "At Zr, Nb1, Nb2, C1 and C2, a coarser mesh of k-points may change the gradient by up to a quarter, or by 0.04 × 10²¹ V/m² where it is small.", "Where the asymmetry is near 1, Vzz's sign and axis say little."]}, "run_times": {"this_property": ["r²SCAN single point with electric field gradients, 2 runs (24 atoms): 16 s (243 k-points) and 31 s (576 k-points) on 16 vCPUs (AMD EPYC).", "r²SCAN single point (24 atoms, 243 k-points): 26 s on 16 vCPUs (AMD EPYC).", "Together these used 19 vCPU-minutes."]}}